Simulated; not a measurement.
{"formula": "Pt5ZnP", "space_group": "P4/mmm", "property": "phonon spectrum", "method": {"name": "harmonic phonons by finite displacements in r²SCAN", "program": "The DFT code for the forces and phonopy 4.13 for the interpolation, with our own scripts for the force constants and sums", "known_error": "In our tests on crystals that r²SCAN makes metals without moments, the entropy at 298 K was typically 2% from the measured one and at worst 13% too low (13 crystals), the highest optical frequency at Γ, without any longitudinal shift, typically 4% and at worst 14% (14), and the zone's boundary wasn't tested."}, "notes": ["The force constants are from frozen waves at 7 distinct wavevectors, on a superlattice that is at least 10 Å across.", "The electrons are smeared by 0.15 eV, which weakens any anomaly that comes from the Fermi surface.", "The sums over the modes are given whether or not the crystal survives to each temperature, and leave out anharmonicity, thermal expansion and the electrons' part.", "The k-points can move a metal's low modes far: in our tests a denser mesh raised one by half in one metal, and made a large imaginary one real in another.", "An instability that the Fermi surface causes between the calculated wavevectors could be missed, as could a weak one to a uniform strain.", "The Debye temperature is that of a Debye spectrum with the same mean frequency, and can lie far from the usual one, which rests on the sound waves.", "The dispersion's lines are in the reciprocal axes of the conventional cell, and run from Γ up to the wave that doubles the primitive cell. A point with * is interpolated, which is least sure for the lowest branches, and can make a real mode imaginary.", "The values leave out spin–orbit coupling."], "values": {"has_imaginary_modes": false, "highest_frequency_cm-1": 336, "optical_frequencies_at_gamma_cm-1": [60, 60, 87, 87, 87, 121, 122, 130, 130, 133, 165, 165, 172, 177, 177, 280, 280, 336], "frequencies_at_zone_boundary_cm-1": {"Z": [36, 36, 43, 43, 88, 90, 90, 92, 101, 116, 130, 135, 135, 160, 160, 175, 186, 186, 277, 277, 333], "A": [41, 54, 54, 60, 61, 87, 95, 95, 111, 111, 111, 141, 155, 160, 165, 165, 173, 210, 314, 330, 330], "M": [46, 49, 49, 57, 64, 81, 88, 88, 101, 101, 111, 134, 162, 162, 170, 170, 171, 203, 315, 335, 335], "X": [54, 55, 76, 82, 106, 106, 109, 113, 113, 117, 131, 138, 139, 143, 147, 148, 159, 163, 272, 318, 333], "R": [62, 78, 85, 91, 92, 109, 111, 113, 119, 121, 126, 133, 138, 146, 147, 153, 154, 172, 269, 317, 333]}, "dispersion_cm-1": {"(ζ, 0, 0)": {"ζ = 0": [0, 0, 0, 60, 60, 87, 87, 87, 121, 122, 130, 130, 133, 165, 165, 172, 177, 177, 280, 280, 336], "ζ = 1/8*": [21, 26, 44, 65, 66, 84, 87, 90, 119, 121, 129, 129, 138, 164, 169, 169, 173, 175, 279, 287, 333], "ζ = 1/4*": [39, 50, 71, 77, 80, 83, 86, 96, 114, 121, 127, 130, 146, 158, 162, 164, 170, 171, 276, 305, 327], "ζ = 3/8*": [50, 61, 69, 83, 95, 100, 103, 103, 111, 121, 126, 136, 148, 150, 150, 152, 164, 166, 273, 321, 325], "ζ = 1/2": [54, 55, 76, 82, 106, 106, 109, 113, 113, 117, 131, 138, 139, 143, 147, 148, 159, 163, 272, 318, 333]}, "(ζ, ζ, 0)": {"ζ = 0": [0, 0, 0, 60, 60, 87, 87, 87, 121, 122, 130, 130, 133, 165, 165, 172, 177, 177, 280, 280, 336], "ζ = 1/8*": [24, 31, 59, 66, 79, 82, 87, 91, 117, 121, 125, 133, 139, 165, 165, 168, 170, 178, 282, 290, 331], "ζ = 1/4*": [41, 57, 59, 69, 79, 87, 108, 108, 117, 124, 125, 126, 131, 152, 162, 163, 177, 181, 297, 312, 321], "ζ = 3/8*": [49, 55, 58, 62, 79, 85, 90, 97, 103, 107, 112, 134, 154, 164, 165, 167, 170, 195, 315, 322, 329], "ζ = 1/2": [46, 49, 49, 57, 64, 81, 88, 88, 101, 101, 111, 134, 162, 162, 170, 170, 171, 203, 315, 335, 335]}, "(0, 0, ζ)": {"ζ = 0": [0, 0, 0, 60, 60, 87, 87, 87, 121, 122, 130, 130, 133, 165, 165, 172, 177, 177, 280, 280, 336], "ζ = 1/8*": [11, 11, 26, 58, 58, 88, 88, 88, 122, 122, 131, 131, 131, 164, 164, 172, 178, 178, 280, 280, 336], "ζ = 1/4*": [21, 21, 51, 54, 54, 89, 89, 89, 120, 123, 125, 133, 133, 162, 162, 174, 182, 182, 279, 279, 334], "ζ = 3/8*": [30, 30, 48, 48, 74, 90, 90, 91, 111, 118, 128, 135, 135, 161, 161, 175, 185, 185, 278, 278, 333], "ζ = 1/2": [36, 36, 43, 43, 88, 90, 90, 92, 101, 116, 130, 135, 135, 160, 160, 175, 186, 186, 277, 277, 333]}}, "density_of_states": {"bin_width_cm-1": 20, "percent_of_modes": [0, 2, 9, 8, 13, 15, 12, 10, 15, 2, 0, 0, 0, 2, 3, 5, 5]}, "mean_frequency_cm-1": 143, "mean_frequency_by_element_cm-1": {"Pt": 115, "Zn": 131, "P": 296}, "debye_temperature_of_the_mean_frequency_K": 274, "widest_gap_cm-1": 59, "branch_groups": [{"branches": 18, "range_cm-1": [0, 210], "kinetic_energy_percent": {"Pt": 82, "Zn": 17}}, {"branches": 3, "range_cm-1": [269, 336], "kinetic_energy_percent": {"P": 92}}], "zero_point_energy_meV_per_atom": 26.6, "vibrational_free_energy_meV_per_atom": {"50 K": 26, "100 K": 20, "200 K": -3, "298 K": -38, "600 K": -187, "1000 K": -445}, "vibrational_entropy_J_per_K_mol_atoms": {"50 K": 5.3, "100 K": 15.0, "200 K": 29.1, "298 K": 38.4, "600 K": 55.4, "1000 K": 68.0}, "isochoric_heat_capacity_J_per_K_mol_atoms": {"50 K": 9.9, "100 K": 17.7, "200 K": 22.5, "298 K": 23.7, "600 K": 24.6, "1000 K": 24.8}, "isochoric_specific_heat_at_298_K_J_per_g_K": 0.155, "mean_on_site_force_constant_N_per_m": {"Pt": 178, "Zn": 70, "P": 165}, "rms_displacement_along_one_axis_at_298_K_Å": {"Pt": 0.074, "Zn": 0.093, "P": 0.07}, "rms_displacement_along_one_axis_at_0_K_Å": {"Pt": 0.03, "Zn": 0.046, "P": 0.045}, "rms_displacement_by_axis_at_298_K_Å": {"Pt": {"c": 0.073, "perpendicular to c": 0.074}, "Zn": {"c": 0.093, "perpendicular to c": 0.093}, "P": {"c": 0.07, "perpendicular to c": 0.07}}}, "structure": {"cell": {"a": 3.888, "c": 6.944}, "sites": [["Pt", "1a", 0, 0, 0], ["Pt", "4i", 0, 0.5, 0.2908], ["Zn", "1c", 0.5, 0.5, 0], ["P", "1b", 0, 0, 0.5]], "relaxed_in": "r²SCAN", "starting_structure": "a calculated one from the Materials Project"}, "ground_state": {"method": "r²SCAN", "program": "dft", "energy_above_hull_meV_per_atom": 0, "magnetic_order": "none"}, "notes_on_the_results": {"notes": ["The zone's boundary is listed only where a wave doubles the cell. The softest mode there has 92% of its kinetic energy on Pt, and moves the atoms mostly perpendicular to c."]}, "run_times": {"this_property": ["r²SCAN single point (7 atoms, 1,024 k-points): 21 s on 4 vCPUs (AMD EPYC).", "r²SCAN single point, 30 runs: from 22 s (7 atoms, 1,024 k-points) to 2.1 min (28 atoms, 256 k-points) on 16 vCPUs (AMD EPYC), summing to 28 min.", "phonopy, phonon spectrum and thermal properties from given force constants (7 atoms): 1 s on 4 vCPUs (Intel Xeon).", "phonopy, phonon density of states from given force constants (7 atoms): 1 s on 4 vCPUs (Intel Xeon).", "phonopy, phonon dispersion from given force constants (7 atoms): 1 s on 4 vCPUs (Intel Xeon).", "Together these used 7.5 vCPU-hours."]}}